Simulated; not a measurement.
{"formula": "Y5ScAs6", "space_group": "C2/m", "property": "Bader charges", "method": {"name": "r²SCAN, with Bader's analysis of the density", "program": "our DFT code", "known_error": "In our tests on over 100 crystals, our DFT code's and VASP's mean charges of an element differed by 0.01 e in the median, and by about 0.3 e at most, in perchlorates, where our DFT code's match a calculation with all the electrons."}, "notes": ["A Bader charge is not an oxidation state: in a salt it's usually smaller, and in an alloy it also counts how the atoms share the space.", "Our own script averages the atoms' charges, and gives any maximum of the density on a bond between two like atoms of a non-metal or metalloid to those atoms.", "Electrons between the atoms, as in an electride, count as an atom's unless the density has a maximum there."], "values": {"mean_charges_e": {"Y": 1.82, "Sc": 1.71, "As": -1.8}, "mean_basin_volumes_Å3": {"Y": 15.4, "Sc": 11.8, "As": 33.2}}, "structure": {"cell": {"a": 7.069, "b": 12.244, "c": 7.068, "beta": 109.49}, "sites": [["Y", "2a", 0, 0, 0], ["Y", "4g", 0, 0.3319, 0], ["Y", "4h", 0, 0.1662, 0.5], ["Sc", "2d", 0, 0.5, 0.5], ["As", "4i", 0.2565, 0, 0.7458], ["As", "8j", 0.2444, 0.3371, 0.7449]], "relaxed_in": "r²SCAN", "starting_structure": "a calculated one from the Alexandria database"}, "ground_state": {"method": "r²SCAN", "program": "our DFT code", "energy_above_hull_meV_per_atom": 15, "magnetic_order": "none"}, "run_times": {"this_property": ["Our DFT code, r²SCAN single point with Bader charges (12 atoms, 288 k-points): 18 s on 16 vCPUs (AMD EPYC)."]}}